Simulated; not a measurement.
{"formula": "K2Y2HfTe6", "space_group": "C2/m", "property": "Bader charges", "method": {"name": "r²SCAN+rVV10, with Bader's analysis of the density", "program": "our DFT code", "known_error": "In our tests on over 100 crystals, our DFT code's and VASP's mean charges of an element differed by 0.01 e in the median, and by about 0.3 e at most, in perchlorates, where our DFT code's match a calculation with all the electrons."}, "notes": ["A Bader charge is not an oxidation state: in a salt it's usually smaller, and in an alloy it also counts how the atoms share the space.", "Our own script averages the atoms' charges, and gives any maximum of the density on a bond between two like atoms of a non-metal or metalloid to those atoms.", "The values leave out spin–orbit coupling.", "The remaining notes are on the crystal's structure and ground state.", "Without spin–orbit coupling, a narrow gap in r²SCAN+rVV10 of a compound of Sb, Te, Hg or Tl can be too wide as well as too narrow.", "With spin–orbit coupling a gap in r²SCAN+rVV10 is usually too narrow, so it needn't be nearer the real one than the gap without."], "values": {"mean_charges_e": {"K": 0.8, "Y": 1.86, "Hf": 1.92, "Te": -1.21}, "mean_basin_volumes_Å3": {"K": 22.8, "Y": 16.3, "Hf": 15.2, "Te": 49.4}}, "structure": {"cell": {"a": 7.484, "b": 12.902, "c": 8.633, "beta": 107.56}, "sites": [["K", "4g", 0, 0.1721, 0], ["Y", "4h", 0, 0.332, 0.5], ["Hf", "2c", 0, 0, 0.5], ["Te", "4i", 0.2466, 0, 0.2941], ["Te", "8j", 0.2329, 0.1568, 0.7084]], "relaxed_in": "r²SCAN+rVV10", "starting_structure": "a calculated one from the Alexandria database"}, "ground_state": {"method": "r²SCAN+rVV10", "program": "our DFT code", "energy_above_hull_meV_per_atom": 31, "magnetic_order": "none"}, "run_times": {"this_property": ["Our DFT code, r²SCAN+rVV10 single point with Bader charges (11 atoms, 100 k-points): 19 s on 16 vCPUs (Intel Xeon)."]}}